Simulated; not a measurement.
{"material": "amorphous SiO₂/largely crystalline HfO₂ with an oxide layer of 75% Nb and 25% Dy", "family": "dipole layers between amorphous silica and largely crystalline hafnia", "design": {"dopant": "Dy", "codopant": "Nb", "share": 75}, "added_cations_1e14_per_cm2": {"Dy": 1.81, "Nb": 5.44}, "method": "Learned potentials made this structure. NEP89 quenched the two films, and PET-MAD relaxed them, and then, with every mass set to 25 u, melted the middle of the stack at 5000 K, held it at 3200 K for 4.5 ps, cooled it to 1400 K in 9 ps and then to 100 K, and relaxed it. r²SCAN in our DFT code at 500 eV (PAW, Γ point, dipole correction) then relaxed it for up to 12 steps, towards 0.12 eV/Å. Atoms tagged 0 stayed where the potentials put them, and those tagged 2 moved as one body. The undoped stacks' and crystalline oxides' values were calculated beforehand in our DFT code, with the same PAW files. A threshold shift is the vacuum step of a blank, which is the same stack with a layer of HfO₂, less this stack's. The learned potential is poor for open 4f shells, so it melted Y in place of Dy, and only the DFT relaxation tells the two apart. There Dy is trivalent, with its 4f electrons held in the core, so their levels are left out of the gap.", "check_against_measurements": "This method missed its check: for six elements, differences between mean shifts were 0.32 V off, where 0.25 was allowed and predicting no change gives 0.44. That supports a large change's direction, and not its size. The other quantities are unchecked. Measured with Dy alone, in other stacks: about −0.25 V from a 1 nm cap, of which an unknown share reached the interface (Van Elshocht et al., Journal of Vacuum Science and Technology B 27, 209, 2009). No measured shift was compared for Nb.", "limits": "There is no silicon channel, gate metal or fixed charge, and the layer was put at the interface by hand. The potentials have no explicit long-range electrostatics. PET-MAD's energies favour large dipoles more than r²SCAN's do, so it probably exaggerates differences between layers. The slab's free faces can set its gap. The melt's height is fixed by an assumed volume for each oxide, which the added thickness mostly repeats.", "note": "This is one small glass. Its step scatters from glass to glass by 0.6 to 1.2 V, depending on the layer, so only the mean of many is a prediction. A state's shares are as our DFT code divides it among the atoms, and another division would give other shares.", "caution": "Some of these results are doubtful; see the notes after them.", "zero_of_the_shifts": "The blank only adds HfO₂ to HfO₂, which should shift nothing, yet its vacuum step lies 0.26 ± 0.05 V from that of the stack with no layer, for an unknown cause. So the zero of these shifts is unsure by about that much, and those from the blank were mostly more negative than the measured ones. This layer's mean shift is negative from the blank and positive from the stack with no layer, so the calculation doesn't show which way it moves a threshold.", "threshold_shift_of_all_cells_V": {"mean": -0.151, "standard_error": 0.07, "cells": 128, "mean_from_the_stack_with_no_layer": 0.113}, "r2SCAN": {"vacuum_step_hafnia_less_silica_eV": -1.237, "slab_gap_eV": 3.469, "highest_filled_state_shares": {"O": 0.94, "Si": 0.0, "Hf": 0.03, "Nb": 0.02, "Dy": 0.01}, "lowest_empty_state_shares": {"O": 0.33, "Si": 0.0, "Hf": 0.03, "Nb": 0.64, "Dy": 0.0}, "threshold_shift_V": 0.092, "largest_force_left_eV_per_angstrom": 0.056, "dopants": {"Dy": {"effective_coordination_number": 5.75, "oxygen_bond_angstrom": 2.261, "share_of_its_oxygens_on_Si": 0.0, "share_of_its_oxygens_on_Hf": 0.7}, "Nb": {"effective_coordination_number": 4.71, "oxygen_bond_angstrom": 1.914, "share_of_its_oxygens_on_Si": 0.2, "share_of_its_oxygens_on_Hf": 0.44}}, "Si_O_Si_bridges": 45, "oxygens_on_one_Si": 6, "O_O_bonds": 0}, "structure_from_the_learned_potentials": {"cell_angstrom": [10.5, 10.5, 30.0], "elements": "O O O O O O O O O Si O O Si Si O Si Si Si O O O O O O O Si O O O O O Si O O O O O O O O O O Si Si Si O Si O O O Si O O O Si Si O O Si Si Si O Si O Si Si O O Si O Si Si O Hf O O Hf Hf Hf O O Hf Hf O O O O Hf O O O O Hf Hf Hf Hf Hf O O O O Hf Hf O O O Hf O Hf O O O Hf Hf O O Hf O O Hf O Hf O O O Hf Hf O O O O O O Hf O O O O O O O O O O O O Nb O O O O O Nb Nb Nb O O Dy Dy O O Nb O O O O Nb O O O", "tags": "01101110110101000101001000100111001000011100110111111101000100000100111121112212122111121122111111222112222212221121222222121221111122122212111111111111111111111111111111", "positions_angstrom": [[2.528, 2.356, 7.997], [2.294, 7.473, 11.256], [9.093, 2.611, 10.878], [9.384, 2.866, 5.724], [4.839, 10.446, 11.904], [0.073, 4.338, 12.226], [6.68, 9.489, 16.299], [5.701, 1.542, 8.383], [2.389, 0.587, 12.177], [2.065, 8.458, 9.975], [9.777, 0.232, 5.994], [1.867, 3.417, 15.948], [1.121, 2.605, 8.771], [9.057, 2.007, 13.797], [4.651, 5.591, 5.455], [5.046, 5.304, 8.609], [5.757, 1.38, 6.77], [9.605, 9.36, 10.021], [10.267, 6.33, 7.81], [7.958, 1.241, 12.824], [6.161, 8.542, 8.112], [0.676, 4.146, 8.615], [6.563, 9.254, 13.412], [8.3, 8.687, 6.443], [2.06, 7.514, 8.595], [2.782, 2.344, 6.379], [6.055, 8.558, 10.83], [6.246, 7.569, 5.669], [6.214, 5.723, 7.577], [9.126, 7.963, 10.698], [0.706, 9.314, 10.24], [2.83, 7.415, 12.789], [2.756, 3.814, 5.691], [6.211, 10.37, 6.295], [6.63, 1.896, 10.681], [10.495, 1.789, 7.93], [9.468, 9.701, 8.449], [2.093, 6.323, 6.286], [4.251, 1.66, 6.157], [3.179, 9.677, 10.0], [1.116, 2.39, 10.413], [7.226, 6.598, 9.749], [6.706, 8.83, 6.615], [8.045, 3.649, 6.311], [5.465, 9.016, 12.272], [4.006, 1.799, 10.351], [3.29, 5.213, 6.273], [8.241, 5.784, 12.173], [9.691, 6.032, 14.221], [4.747, 6.671, 9.445], [3.561, 0.401, 11.046], [5.399, 3.973, 9.503], [8.704, 0.02, 10.69], [8.683, 3.6, 13.84], [1.117, 7.121, 7.324], [8.054, 1.405, 11.205], [1.428, 1.684, 5.73], [7.371, 4.934, 5.483], [9.78, 4.975, 8.576], [0.049, 2.826, 11.588], [6.162, 5.963, 5.972], [6.855, 2.518, 6.334], [9.676, 9.382, 6.878], [8.59, 4.231, 7.751], [10.389, 1.69, 6.298], [6.04, 7.672, 9.497], [3.717, 4.89, 7.804], [0.492, 8.458, 6.633], [8.485, 6.479, 10.732], [9.428, 5.375, 10.053], [5.41, 2.357, 9.733], [9.307, 4.953, 13.127], [3.577, 9.093, 24.545], [3.544, 4.396, 19.305], [7.041, 5.521, 20.752], [4.373, 3.951, 14.836], [1.828, 2.692, 24.115], [1.829, 7.941, 24.113], [8.896, 1.718, 20.367], [7.08, 6.652, 24.482], [7.077, 2.737, 20.464], [3.578, 5.277, 23.014], [5.329, 7.94, 24.114], [0.117, 0.286, 20.747], [10.467, 8.093, 20.426], [8.596, 0.307, 18.904], [3.694, 8.084, 20.461], [0.082, 0.028, 23.014], [3.567, 0.294, 20.9], [5.583, 0.321, 19.02], [0.076, 3.843, 24.538], [5.327, 9.408, 22.725], [1.81, 1.562, 20.287], [5.184, 1.768, 20.425], [5.394, 6.914, 20.42], [10.342, 9.54, 18.808], [7.101, 4.185, 18.95], [1.152, 6.027, 15.843], [0.079, 6.654, 24.481], [3.58, 1.403, 24.487], [1.829, 4.157, 22.723], [9.332, 7.305, 15.698], [3.842, 9.594, 18.985], [8.831, 9.412, 22.721], [1.831, 1.43, 22.533], [8.832, 6.682, 22.527], [8.828, 2.69, 24.108], [0.079, 9.095, 24.539], [8.782, 6.919, 20.383], [7.076, 3.841, 24.534], [5.325, 1.429, 22.527], [7.08, 1.402, 24.478], [0.037, 4.346, 19.268], [1.806, 7.218, 20.487], [5.328, 6.68, 22.53], [8.881, 5.592, 18.863], [5.327, 2.691, 24.108], [8.828, 4.16, 22.72], [8.834, 1.432, 22.525], [0.078, 5.276, 23.013], [1.831, 6.679, 22.53], [7.079, 0.025, 23.012], [0.158, 2.859, 20.627], [3.579, 3.844, 24.541], [1.859, 5.951, 18.888], [7.078, 5.277, 23.013], [3.579, 0.026, 23.019], [0.087, 5.579, 20.868], [1.831, 8.851, 19.028], [0.006, 8.376, 17.097], [5.165, 3.259, 19.022], [3.39, 2.887, 20.689], [1.831, 9.405, 22.721], [8.83, 7.944, 24.11], [7.089, 8.141, 20.856], [3.578, 6.652, 24.485], [0.079, 1.402, 24.485], [5.326, 4.158, 22.719], [3.619, 5.588, 20.89], [7.079, 9.093, 24.538], [1.978, 8.501, 13.719], [1.813, 3.317, 18.639], [3.78, 8.754, 17.174], [8.531, 8.37, 18.861], [7.165, 0.273, 20.965], [3.718, 6.092, 16.326], [5.415, 2.793, 15.874], [5.236, 5.761, 18.738], [1.574, 0.666, 15.58], [6.621, 3.727, 16.982], [6.272, 1.458, 14.984], [7.611, 6.79, 16.333], [7.129, 9.587, 19.473], [7.45, 10.206, 14.843], [2.32, 10.385, 13.973], [5.691, 8.343, 18.851], [2.961, 0.93, 18.639], [2.031, 7.496, 17.162], [5.625, 7.408, 16.832], [8.909, 1.127, 15.12], [0.619, 0.946, 18.158], [2.018, 1.788, 17.046], [8.884, 8.954, 14.749], [10.5, 1.878, 12.954], [3.943, 10.359, 14.451], [2.692, 5.95, 13.476], [2.64, 5.061, 15.207], [3.945, 1.985, 16.702], [8.928, 3.138, 18.83], [4.384, 7.909, 12.795]]}, "structure_after_r2SCAN": {"cell_angstrom": [10.5, 10.5, 30.0], "elements": "O O O O O O O O O Si O O Si Si O Si Si Si O O O O O O O Si O O O O O Si O O O O O O O O O O Si Si Si O Si O O O Si O O O Si Si O O Si Si Si O Si O Si Si O O Si O Si Si O Hf O O Hf Hf Hf O O Hf Hf O O O O Hf O O O O Hf Hf Hf Hf Hf O O O O Hf Hf O O O Hf O Hf O O O Hf Hf O O Hf O O Hf O Hf O O O Hf Hf O O O O O O Hf O O O O O O O O O O O O Nb O O O O O Nb Nb Nb O O Dy Dy O O Nb O O O O Nb O O O", "tags": "01101110110101000101001000100111001000011100110111111101000100000100111121112212122111121122111111222112222212221121222222121221111122122212111111111111111111111111111111", "positions_angstrom": [[2.528, 2.356, 7.997], [2.376, 7.596, 11.236], [9.208, 2.683, 10.838], [9.384, 2.866, 5.724], [4.964, 10.473, 11.801], [0.217, 4.432, 12.128], [7.071, 9.651, 16.26], [5.701, 1.542, 8.383], [2.486, 0.531, 12.112], [2.121, 8.52, 9.924], [9.777, 0.232, 5.994], [2.18, 3.522, 15.643], [1.121, 2.605, 8.771], [9.242, 2.144, 13.766], [4.651, 5.591, 5.455], [5.046, 5.304, 8.609], [5.757, 1.38, 6.77], [9.665, 9.404, 10.017], [10.267, 6.33, 7.81], [8.134, 1.366, 12.803], [6.161, 8.542, 8.112], [0.676, 4.146, 8.615], [6.715, 9.344, 13.376], [8.3, 8.687, 6.443], [2.06, 7.514, 8.595], [2.782, 2.344, 6.379], [6.197, 8.573, 10.807], [6.246, 7.569, 5.669], [6.214, 5.723, 7.577], [9.207, 8.004, 10.691], [0.772, 9.387, 10.185], [2.983, 7.49, 12.731], [2.756, 3.814, 5.691], [6.211, 10.37, 6.295], [6.734, 1.95, 10.651], [10.495, 1.789, 7.93], [9.468, 9.701, 8.449], [2.093, 6.323, 6.286], [4.251, 1.66, 6.157], [3.26, 9.72, 9.897], [1.209, 2.394, 10.393], [7.3, 6.611, 9.73], [6.706, 8.83, 6.615], [8.045, 3.649, 6.311], [5.623, 9.078, 12.237], [4.074, 1.844, 10.358], [3.29, 5.213, 6.273], [8.358, 5.87, 12.19], [10.019, 6.162, 14.093], [4.799, 6.669, 9.47], [3.658, 0.408, 10.98], [5.441, 3.989, 9.494], [8.797, 0.081, 10.697], [8.877, 3.735, 13.824], [1.117, 7.121, 7.324], [8.168, 1.486, 11.178], [1.428, 1.684, 5.73], [7.371, 4.934, 5.483], [9.78, 4.975, 8.576], [0.168, 2.909, 11.543], [6.162, 5.963, 5.972], [6.855, 2.518, 6.334], [9.676, 9.382, 6.878], [8.59, 4.231, 7.751], [10.389, 1.69, 6.298], [6.097, 7.667, 9.493], [3.717, 4.89, 7.804], [0.492, 8.458, 6.633], [8.554, 6.527, 10.726], [9.459, 5.394, 10.051], [5.476, 2.38, 9.731], [9.503, 5.069, 13.074], [4.036, 9.376, 24.286], [3.996, 4.651, 19.037], [7.491, 5.792, 20.479], [4.749, 4.143, 14.64], [2.287, 2.975, 23.856], [2.288, 8.224, 23.853], [9.366, 1.968, 20.09], [7.539, 6.935, 24.222], [7.549, 2.987, 20.184], [4.036, 5.56, 22.755], [5.788, 8.223, 23.854], [0.562, 0.541, 20.533], [10.901, 8.36, 20.179], [9.038, 0.546, 18.647], [4.132, 8.345, 20.227], [0.541, 0.31, 22.755], [4.023, 0.562, 20.649], [6.011, 0.571, 18.765], [0.535, 4.126, 24.279], [5.786, 9.69, 22.466], [2.251, 1.801, 20.05], [5.635, 2.024, 20.164], [5.834, 7.168, 20.168], [10.769, 9.766, 18.571], [7.58, 4.421, 18.678], [1.494, 6.119, 15.736], [0.538, 6.936, 24.222], [4.039, 1.686, 24.228], [2.288, 4.439, 22.464], [9.698, 7.488, 15.536], [4.274, 9.824, 18.734], [9.29, 9.694, 22.462], [2.29, 1.713, 22.274], [9.291, 6.965, 22.268], [9.287, 2.973, 23.849], [0.538, 9.378, 24.28], [9.225, 7.173, 20.125], [7.535, 4.124, 24.275], [5.784, 1.711, 22.268], [7.539, 1.684, 24.219], [0.5, 4.607, 19.01], [2.247, 7.482, 20.231], [5.787, 6.962, 22.27], [9.352, 5.847, 18.602], [5.786, 2.974, 23.849], [9.287, 4.443, 22.461], [9.293, 1.714, 22.266], [0.537, 5.559, 22.754], [2.29, 6.961, 22.27], [7.538, 0.308, 22.753], [0.62, 3.126, 20.368], [4.037, 4.127, 24.281], [2.316, 6.215, 18.646], [7.536, 5.56, 22.754], [4.037, 0.309, 22.759], [0.542, 5.851, 20.609], [2.26, 9.082, 18.768], [0.417, 8.619, 16.852], [5.63, 3.527, 18.791], [3.827, 3.143, 20.406], [2.29, 9.688, 22.462], [9.289, 8.226, 23.85], [7.532, 8.411, 20.606], [4.037, 6.934, 24.226], [0.538, 1.685, 24.225], [5.785, 4.441, 22.459], [4.09, 5.84, 20.627], [7.538, 9.376, 24.279], [2.178, 8.499, 13.778], [2.264, 3.594, 18.349], [4.202, 8.947, 16.946], [8.965, 8.606, 18.61], [7.615, 0.533, 20.694], [4.076, 6.265, 16.101], [5.794, 3.006, 15.681], [5.667, 6.026, 18.462], [1.846, 0.78, 15.512], [7.059, 3.929, 16.739], [6.513, 1.563, 14.848], [8.003, 6.958, 16.184], [7.56, 9.834, 19.208], [7.72, 10.324, 14.741], [2.498, 10.416, 13.932], [6.115, 8.58, 18.623], [3.371, 1.137, 18.398], [2.431, 7.711, 16.902], [5.982, 7.536, 16.648], [9.134, 1.255, 15.081], [1.021, 1.241, 18.052], [2.384, 2.014, 16.856], [9.171, 9.1, 14.549], [10.663, 1.993, 12.917], [4.142, 10.415, 14.332], [2.886, 5.975, 13.286], [2.969, 5.187, 15.031], [4.303, 2.288, 16.541], [9.398, 3.39, 18.562], [4.534, 7.971, 12.739]]}, "notes_on_the_results": {"known_limit": "Where our DFT code holds a lanthanide's 4f shell in the core, it uses pslibrary's PAW files with an added f projector. That projector was set by agreement with VASP, so a repeat in VASP isn't wholly independent. "}, "run_times": ["melt and quench of 2 cells with the learned potential PET-MAD, 64 runs (170 atoms): 2,602 to 6,623 s each on 4 vCPUs (AMD EPYC, Intel Xeon).", "r²SCAN relaxation in our DFT code, 128 runs (170 atoms): 112 to 731 s each on 16 vCPUs (AMD EPYC, Intel Xeon).", "HSE06 single point in our DFT code, 4 runs (170 atoms): 587 to 910 s each on 16 vCPUs (AMD EPYC, Intel Xeon)."]}